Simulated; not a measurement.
{"formula": "Na2In2ZrS6", "space_group": "C2/m", "property": "orbital make-up of the electronic states", "method": {"name": "r²SCAN, with Löwdin's projections of the states", "program": "our DFT code", "known_error": "In our tests on 61 crystals, our DFT code and VASP agreed within 0.05 eV on a centre and 1 point on a share nine times in ten, but another choice of orbitals often changes a share by 10 to 60% of itself, and typically moves a centre by 0.1 eV, or by 0.3 for an early metal's d and 0.7 for a metal's p."}, "notes": ["Our DFT code projects the states on free atoms' orbitals, made orthogonal by Löwdin's method, and our own script averages over energy, so counts and shares are approximate.", "A shell's centre is the mean energy of the middle 80% of its filled states, over all its element's atoms, and its marks are the means around their 10% and 90% points. Its count includes its share of the bonds, so a formally empty shell has one too.", "Energies are from the valence-band top, and states are counted down to −17 eV. A shell may have gaps between its marks, so its centre is a mean and needn't be a level. Weight in a distant band can pull a mark far out, and the centre too.", "The shares of the highest filled and the lowest empty state are means over any states that are degenerate with them. Those within 0.3 eV can differ, since a flatter band nearby can outweigh that state.", "The rest of the states lies in shells that aren't named, such as most elements' outer s, or in no orbital, as between the atoms. Most metals' empty p shells aren't projected on, so their neighbours' counts and shares take in part of that weight.", "These states are calculated without spin–orbit coupling, which would split In 5p.", "The remaining notes are on the crystal's structure and ground state.", "The gap in r²SCAN is typically 20 to 30% too narrow, by our tests."], "structure": {"cell": {"a": 6.574, "b": 11.252, "c": 7.114, "beta": 108.45}, "sites": [["Na", "4g", 0, 0.1691, 0], ["In", "4h", 0, 0.3319, 0.5], ["Zr", "2c", 0, 0, 0.5], ["S", "4i", 0.2544, 0, 0.2863], ["S", "8j", 0.2362, 0.1647, 0.7187]], "relaxed_in": "r²SCAN", "starting_structure": "a calculated one from the Alexandria database"}, "values": {"filled_shells": {"In 5s": {"electrons_per_atom": 0.9, "centre_eV": -5.72, "lower_mark_eV": -12.3, "upper_mark_eV": -3.8}, "In 5p": {"electrons_per_atom": 1.5, "centre_eV": null, "lower_mark_eV": null, "upper_mark_eV": -1.6}, "Zr 4d": {"electrons_per_atom": 2.4, "centre_eV": null, "lower_mark_eV": null, "upper_mark_eV": -1.2}, "S 3p": {"electrons_per_atom": 4.8, "centre_eV": -1.71, "lower_mark_eV": -3.9, "upper_mark_eV": -0.3}}, "shares_within_0.3_eV_of_the_valence_band_top_percent": {"S 3p": 96, "In 5p": 1, "Zr 4d": 1, "the rest": 2}, "shares_within_0.3_eV_of_the_conduction_band_bottom_percent": {"Zr 4d": 59, "In 5s": 27, "S 3p": 8, "In 5p": 1, "the rest": 5}, "shares_of_the_highest_filled_state_percent": {"S 3p": 96, "Zr 4d": 1, "In 5p": 1, "the rest": 2}, "shares_of_the_lowest_empty_state_percent": {"Zr 4d": 57, "In 5s": 31, "S 3p": 6, "the rest": 5}}, "ground_state": {"method": "r²SCAN", "program": "our DFT code", "energy_above_hull_meV_per_atom": 29, "magnetic_order": "none"}, "notes_on_the_results": {"notes": ["Part of In 5p lies far down, among the s bands, which pull its lower mark down to −12.0 eV, and can pull its centre too, which comes out at −5.89 eV, so neither is given as a value.", "Part of Zr 4d lies far down, among the s bands, which pull its lower mark down to −9.9 eV, and can pull its centre too, which comes out at −3.11 eV, so neither is given as a value."]}, "run_times": {"this_property": ["Our DFT code, r²SCAN single point with density of states (11 atoms, 100 k-points, 900-point k-mesh for the density of states): 28 s on 16 vCPUs (Intel Xeon)."]}}